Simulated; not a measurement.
{"formula": "Cu4Au4Ge", "space_group": "I4/mmm", "property": "Mössbauer parameters", "of": {"nucleus": "197Au"}, "method": {"name": "r²SCAN", "program": "dft", "known_error": "Those of linear gold(I) were 11 to 38% too small, and those of square-planar gold(III) up to 1.9 mm/s off, most of all where the measured one is near zero."}, "notes": ["Spin–orbit coupling is left out, which can move the gradients at and beside Au. In our tests it moved some heavy elements' by next to nothing, and Bi's in Bi₂Se₃ by over half."], "structure": {"cell": {"a": 8.514, "c": 3.72}, "sites": [["Cu", "8i", 0.3519, 0, 0], ["Au", "8h", 0.3326, 0.3326, 0], ["Ge", "2a", 0, 0, 0]], "relaxed_in": "r²SCAN", "starting_structure": "a calculated one from the Alexandria database"}, "values": {"sites": {"Au": {"isomer_shift_mm_per_s": null, "quadrupole_splitting_mm_per_s": 0.6, "Vzz_1e21_V_per_m2": 5.66, "asymmetry": 0.06, "Vzz_axis": "along c"}}}, "ground_state": {"method": "r²SCAN", "program": "dft", "energy_above_hull_meV_per_atom": 110, "magnetic_order": "none"}, "notes_on_the_results": {"notes": ["The parameters are for atoms at rest. Velocities are for the γ ray of 77.3 keV. The splitting has the sign of eQVzz, for the ground level's tabulated quadrupole moment Q of +547 mb (Stone, IAEA, INDC(NDS)-0833, 2021).", "At Au the isomer shift comes out as +1.40 mm/s.", "By Löwdin's projections in the DFT code, Au's d orbitals hold 9.70 electrons, and dxy + dx²−y² − (dxz + dyz)/2 − dz² is +0.02, with z along the axis of Vzz. These counts move charge from anions to cations, so they compare only between sites with like neighbours, and to about 0.03 electron. A positive imbalance makes Vzz more positive, but uneven p orbitals, which aren't counted, often outweigh it.", "The isomer shift is against a source in Pt, from the density at the nucleus by a straight line that is fitted to the measured shifts of 12 sites. It misses those by nearly a fifth of their range, so the shift isn't given as a value."]}, "run_times": {"this_property": ["r²SCAN single point with electric field gradients (9 atoms, 3,000 k-points): 47 s on 4 vCPUs (Intel Xeon).", "r²SCAN single point with electric field gradients on a coarser k-mesh as a check (9 atoms, 1,440 k-points): 53 s on 4 vCPUs (Intel Xeon).", "r²SCAN single point (9 atoms, 648 k-points): 24 s on 4 vCPUs (AMD EPYC).", "Together these used 8.3 vCPU-minutes."]}}